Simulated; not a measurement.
{"material": "R-3m Bi₃Se₄(0001) on P6₃/mmc Mg(0001)", "family": "joints between two conductors", "design": {"substrate": "Mg", "film": "Bi3Se4", "fit": 1}, "method": "One abrupt interface between two stoichiometric slabs in vacuum, at 0 K, with the film strained to the substrate. Indices are on the axes of each space group's standard setting. Each crystal was relaxed beforehand in r²SCAN+rVV10 in VASP. The learned potential PET-MAD ranked its faces and endings, and with D3 chose the arrangement, and but for magnetic metals and some other magnets set the film's thinning and inner displacements and each slab's far face, which DFT holds as they are. r²SCAN+rVV10 in our DFT code (PAW, 480 eV, dipole correction) relaxed up to 6 Å on each side of the interface, and the same atoms of each slab alone, for up to three pairs of endings. The values are those of the pair with the highest work of separation less the cost of its two cuts, which is the potential's less what the bare slabs gain in DFT.", "check_against_measurements": {"summary": "The works were compared with published values for 30 pairs. The 6 pairs of solid elements, whose values rest on estimated surface energies, were 0.27 J/m² off (root mean square), but the 24 of a metal on a carbide, nitride or boride, mostly measured as liquid drops and then raised by 28% (the median by which the solid metals' calculated surface energies exceed their liquids' measured surface tensions), were 1.3 J/m² too high on average, and their differences hardly beat predicting none (1.15 against 1.26 J/m²). The work functions of 41 faces, nearly all of elements, were 0.31 eV off, and 0.11 eV too low on average. Works between other compounds, and the distance, are unchecked. About a fifth of the library was added after this comparison: most of its magnets, ordered alloys and semimetals, every crystal of over 24 atoms, and those with Pr, Nd or a noble gas.", "properties": {"work of separation": {"bar": "missed, with an error in a change of 1.18 J/m², against a bar of 0.45 and 1.44 for predicting no change", "least_change_taken_as_resolved": "1.45 J/m²"}, "contact potential": {"bar": "missed, with an error in a change of 0.41 eV, against a bar of 0.30 and 0.82 for predicting no change", "least_change_taken_as_resolved": "0.45 eV"}}}, "warnings": ["Nothing tests how far the two crystals would react in time, or whether this interface could be grown. Other faces, endings or oxygen contents can give very different values."], "caution": "Some of these results are doubtful; see the notes after them.", "substrate": {"formula": "Mg", "space_group": "P6_3/mmc", "lattice_lengths_A": [3.142, 3.142, 5.236], "face": "(0001)", "cells_in_the_ending": 1, "outer_planes_before_relaxing": "Mg, Mg at 2.6 Å", "bare_work_function_eV": 3.85}, "film": {"formula": "Bi3Se4", "space_group": "R-3m", "lattice_lengths_A": [4.327, 4.327, 37.874], "face": "(0001)", "cells_in_the_ending": 1, "outer_planes_before_relaxing": "Se, Bi at 1.4 Å", "on_the_relaxed_bare_face": "each element's outermost atom lies at a depth of 0.0 Å for Se and 1.4 Å for Bi", "note": "The lattice lengths are the unstrained crystal's, and the bare levels the strained film's.", "bare_work_function_eV": 4.6}, "fit": "7 cells of Bi₃Se₄(0001) on 13 of Mg(0001), with [1-540] along [7-5-20], in 111.1 Å² and 114 atoms; the film is strained by −1.1% and −1.1% in the plane and +1.8% along its normal", "values": {"work_of_separation_J_per_m2": 1.52, "shortest_distance_across_A": 2.51, "contact_potential_eV": 0.75}, "standard_errors": {}, "definitions": {"work_of_separation_J_per_m2": "The energy to part the interface into two relaxed slabs, with the film still strained.", "shortest_distance_across_A": "The shortest distance between an atom of the substrate and one of the film.", "contact_potential_eV": "The film's work function less the substrate's, on the bare faces that join."}, "search": ["the learned potential PET-MAD, with D3's dispersion, relaxed 32 placings, and has a work of separation of 1.70 J/m² for this one", "Mg ends, before relaxing and in one cell of its face, in Mg, Mg at 2.6 Å", "Bi₃Se₄ ends, before relaxing and in one cell of its face, in Se, Bi at 1.4 Å"], "other_endings": [], "bonding": "shortest distance across 2.51 Å (Se–Mg, the film's atom first); contacts within 1.17 times their covalent radii and 0.7 Å of both atoms' shortest: Se–Mg 23.4 per nm² at 2.51–2.74 Å, Bi–Mg 3.6 per nm² at 2.95–3.38 Å", "structure": {"cell_A": [[-3.142, 10.883, 0.0], [-7.854, -8.163, 0.0], [0.0, 0.0, 38.4]], "symbols": "Mg Mg Mg Mg Mg Mg Mg Mg Mg Mg Mg Mg Mg Mg Mg Mg Mg Mg Mg Mg Mg Mg Mg Mg Mg Mg Mg Mg Mg Mg Mg Mg Mg Mg Mg Mg Mg Mg Mg Mg Mg Mg Mg Mg Mg Mg Mg Mg Mg Mg Mg Mg Mg Mg Mg Mg Mg Mg Mg Mg Mg Mg Mg Mg Mg Se Bi Se Bi Se Bi Se Se Bi Se Bi Se Bi Se Se Bi Se Bi Se Bi Se Se Bi Se Bi Se Bi Se Se Bi Se Bi Se Bi Se Se Bi Se Bi Se Bi Se Se Bi Se Bi Se Bi Se", "substrate_atoms": 65, "positions_from_the_learned_potential_A": [[-4.71, -4.53, 7.51], [-6.28, -3.63, 10.12], [-4.71, -4.53, 12.72], [-6.21, -3.63, 15.34], [-7.63, 6.11, 18.0], [-6.28, -1.81, 7.51], [-7.85, -0.91, 10.12], [-6.28, -1.81, 12.72], [-7.7, -0.93, 15.22], [-6.68, -1.32, 18.11], [-7.85, 0.91, 7.51], [-9.42, 1.81, 10.12], [-7.85, 0.91, 12.72], [-9.41, 1.76, 15.32], [-7.76, 1.52, 18.33], [-3.14, -1.81, 7.51], [-4.71, -0.91, 10.12], [-3.14, -1.81, 12.72], [-4.53, -0.97, 15.79], [-3.77, -1.92, 19.14], [-4.71, 0.91, 7.51], [-6.28, 1.81, 10.12], [-4.71, 0.91, 12.72], [-6.28, 1.75, 15.55], [-4.77, 0.88, 18.26], [-6.28, 3.63, 7.51], [-7.85, 4.53, 10.12], [-6.28, 3.63, 12.72], [-7.9, 4.45, 15.39], [-5.77, 3.65, 18.22], [-1.57, 0.91, 7.51], [-3.14, 1.81, 10.12], [-1.57, 0.91, 12.72], [-3.16, 1.93, 15.67], [-1.91, 0.35, 17.97], [-3.14, 3.63, 7.51], [-4.71, 4.53, 10.12], [-3.14, 3.63, 12.72], [-4.83, 4.42, 15.18], [-2.78, 3.08, 18.9], [-4.71, 6.35, 7.51], [-6.28, 7.25, 10.12], [-4.71, 6.35, 12.72], [-6.29, 7.18, 15.27], [-3.84, 5.64, 17.47], [-9.43, 3.63, 7.51], [-7.85, -6.35, 10.12], [-9.43, 3.63, 12.72], [-7.91, -6.26, 15.28], [-9.89, 3.57, 17.79], [-7.85, -4.53, 7.51], [-1.57, 4.53, 10.12], [-7.85, -4.53, 12.72], [-1.59, 4.61, 15.33], [-7.73, -4.27, 17.86], [-9.43, -1.81, 7.51], [-3.14, 7.25, 10.12], [-9.43, -1.81, 12.72], [-3.19, 7.24, 15.07], [-9.47, -0.63, 17.45], [-3.14, 9.07, 7.51], [-1.57, -0.91, 10.12], [-3.14, 9.07, 12.72], [-1.55, -0.77, 15.12], [-4.53, 8.45, 17.41], [-4.77, -4.62, 30.89], [-7.01, -3.58, 29.47], [-6.79, -6.04, 27.45], [-1.18, 3.16, 25.79], [-7.04, -3.62, 24.28], [-6.74, -6.9, 21.88], [-8.38, -6.16, 19.49], [-5.45, 2.77, 30.89], [-7.69, 3.81, 29.47], [-7.47, 1.34, 27.45], [-9.71, 2.38, 25.79], [-7.74, 3.8, 24.18], [-7.56, 0.24, 21.03], [-10.49, 1.25, 18.92], [-3.65, 6.65, 30.89], [-5.89, 7.69, 29.47], [-5.67, 5.23, 27.45], [-4.77, -4.62, 25.79], [-5.89, 7.73, 24.24], [-4.53, 5.7, 21.85], [-8.01, 3.92, 19.47], [-2.98, -0.73, 30.89], [-5.22, 0.31, 29.47], [-5.0, -2.15, 27.45], [-7.24, -1.12, 25.79], [-5.2, 0.29, 24.29], [-5.34, -1.57, 22.0], [-5.92, -3.31, 19.57], [-1.18, 3.16, 30.89], [-3.42, 4.19, 29.47], [-3.2, 1.73, 27.45], [-5.44, 2.77, 25.79], [-3.46, 4.21, 24.23], [-3.01, 0.2, 21.0], [-4.62, 3.25, 20.6], [-7.24, -1.12, 30.89], [-9.48, -0.08, 29.47], [-9.26, -2.54, 27.45], [-3.65, 6.66, 25.79], [-9.48, -0.13, 24.26], [-9.28, -2.23, 21.69], [-1.69, 5.44, 18.93], [-9.71, 2.38, 30.89], [-0.96, 0.7, 29.47], [-3.88, 9.12, 27.45], [-2.98, -0.73, 25.79], [-0.91, 0.73, 24.21], [-3.51, 9.51, 21.63], [-5.4, 6.79, 19.24]], "relaxed_positions_A": [[-4.71, -4.53, 7.51], [-6.28, -3.63, 10.12], [-4.71, -4.53, 12.72], [-6.22, -3.63, 15.35], [-7.6, 6.05, 18.02], [-6.28, -1.81, 7.51], [-7.85, -0.91, 10.12], [-6.28, -1.81, 12.72], [-7.74, -0.93, 15.21], [-6.66, -1.33, 18.08], [-7.85, 0.91, 7.51], [-9.42, 1.81, 10.12], [-7.85, 0.91, 12.72], [-9.48, 1.76, 15.33], [-7.73, 1.48, 18.46], [-3.14, -1.81, 7.51], [-4.71, -0.91, 10.12], [-3.14, -1.81, 12.72], [-4.59, -0.94, 15.64], [-3.82, -1.91, 18.93], [-4.71, 0.91, 7.51], [-6.28, 1.81, 10.12], [-4.71, 0.91, 12.72], [-6.34, 1.77, 15.54], [-4.75, 0.88, 18.08], [-6.28, 3.63, 7.51], [-7.85, 4.53, 10.12], [-6.28, 3.63, 12.72], [-7.92, 4.46, 15.36], [-5.74, 3.6, 18.29], [-1.57, 0.91, 7.51], [-3.14, 1.81, 10.12], [-1.57, 0.91, 12.72], [-3.18, 1.97, 15.59], [-1.88, 0.44, 17.91], [-3.14, 3.63, 7.51], [-4.71, 4.53, 10.12], [-3.14, 3.63, 12.72], [-4.88, 4.44, 15.2], [-2.81, 3.06, 19.03], [-4.71, 6.35, 7.51], [-6.28, 7.25, 10.12], [-4.71, 6.35, 12.72], [-6.27, 7.2, 15.32], [-3.88, 5.64, 17.53], [-9.43, 3.63, 7.51], [-7.85, -6.35, 10.12], [-9.43, 3.63, 12.72], [-7.93, -6.26, 15.28], [-9.85, 3.56, 17.83], [-7.85, -4.53, 7.51], [-1.57, 4.53, 10.12], [-7.85, -4.53, 12.72], [-1.61, 4.63, 15.32], [-7.77, -4.26, 17.86], [-9.43, -1.81, 7.51], [-3.14, 7.25, 10.12], [-9.43, -1.81, 12.72], [-3.21, 7.24, 15.08], [-9.45, -0.67, 17.5], [-3.14, 9.07, 7.51], [-1.57, -0.91, 10.12], [-3.14, 9.07, 12.72], [-1.59, -0.78, 15.13], [-4.4, 8.51, 17.48], [-4.78, -4.59, 30.93], [-7.03, -3.56, 29.5], [-6.8, -6.02, 27.49], [-1.19, 3.18, 25.83], [-7.05, -3.59, 24.29], [-6.76, -6.85, 21.94], [-8.37, -6.16, 19.51], [-5.46, 2.79, 30.93], [-7.7, 3.83, 29.5], [-7.48, 1.37, 27.49], [-9.72, 2.4, 25.83], [-7.75, 3.82, 24.22], [-7.54, 0.17, 21.15], [-10.4, 1.22, 19.03], [-3.66, 6.68, 30.93], [-5.9, 7.72, 29.5], [-5.68, 5.25, 27.49], [-4.78, -4.59, 25.83], [-5.92, 7.76, 24.27], [-4.52, 5.77, 21.9], [-7.99, 3.91, 19.53], [-2.99, -0.71, 30.93], [-5.23, 0.33, 29.5], [-5.01, -2.13, 27.49], [-7.25, -1.09, 25.83], [-5.22, 0.29, 24.29], [-5.28, -1.63, 22.02], [-5.92, -3.32, 19.53], [-1.19, 3.18, 30.93], [-3.43, 4.22, 29.5], [-3.21, 1.76, 27.49], [-5.46, 2.79, 25.83], [-3.48, 4.24, 24.26], [-3.06, 0.14, 20.92], [-4.62, 3.32, 20.75], [-7.25, -1.1, 30.93], [-9.49, -0.06, 29.5], [-9.27, -2.52, 27.49], [-3.66, 6.68, 25.83], [-9.51, -0.14, 24.26], [-9.24, -2.29, 21.76], [-1.74, 5.42, 18.98], [-9.72, 2.4, 30.93], [-0.97, 0.72, 29.5], [-3.89, 9.14, 27.49], [-2.99, -0.71, 25.83], [-0.91, 0.74, 24.21], [-3.55, 9.56, 21.71], [-5.39, 6.87, 19.26]], "largest_force_eV_per_A": 0.034}, "notes_on_the_results": {"warnings": ["The joined cell has rearranged, moving an atom of Mg in Mg by 1.5 Å and an atom of Se in Bi₃Se₄ by 3.7 Å, and another search could end elsewhere.", "The crystals have begun to react or mix, and the values include that. These atoms have lost at least half of their shortest bonds to their own crystal, and are bonded to the other: 2 Bi of Bi₃Se₄ (from Se to Mg) and 5 Se of Bi₃Se₄ (from Bi to Mg).", "In the joined cell, through much of the slab of Bi₃Se₄, some distances between neighbours have changed by about 1.0 Å beyond any strain, so it may no longer have the structure that is named."]}, "run_times": ["structure search with the learned potential PET-MAD and D3 (114 atoms): 286 s on 16 vCPUs (AMD EPYC).", "r²SCAN+rVV10 relaxation of a slab in our DFT code, 3 runs (49 to 114 atoms): 61 to 276 s each on 16 vCPUs (AMD EPYC, Intel Xeon).", "r²SCAN+rVV10 single point of a slab in our DFT code, 3 runs (49 to 114 atoms): 72 to 298 s each on 16 vCPUs (Intel Xeon)."]}